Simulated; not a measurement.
{"material": "amorphous Co₇₁P₁₇Nb₁₂", "nominal_atomic_percent": {"Co": 71.0, "Nb": 12.0, "P": 17.0}, "how_its_cells_were_made": "The learned potential PET-OMat-S 1.0 cooled 4 melts of about 100 atoms (starting temperature 1900 K) at 21 K/ps, with its pressure corrected to DFT's, to 45% of their starting temperature, and then to 300 K in a few ps. VASP, in r²SCAN at one k-point, with collinear spin from a ferromagnetic start, then relaxed each glass's atoms and volume at 0 K. So fast a quench leaves more disorder than a real glass has, and the composition may really crystallise or unmix.", "cell": "Number 3 of 4. One cell's values scatter about the glass's.", "atoms_in_the_cell": {"Co": 71, "Nb": 12, "P": 17}, "structure": {"method": "A learned potential's quench, relaxed in r²SCAN by VASP.", "cubic_cell_side_angstrom": 10.527, "positions_angstrom": {"Co": [[10.39, 5.77, 6.82], [8.64, 10.47, 0.59], [3.51, 5.48, 5.37], [2.1, 0.73, 9.97], [9.16, 5.09, 8.94], [7.83, 6.28, 0.59], [6.1, 2.56, 8.63], [1.64, 2.1, 1.64], [4.22, 9.94, 9.31], [1.02, 5.1, 4.57], [8.75, 1.96, 3.94], [9.6, 0.0, 5.54], [1.09, 9.98, 7.89], [9.77, 1.77, 1.71], [5.98, 2.88, 1.31], [0.45, 7.94, 1.6], [4.79, 9.08, 3.19], [10.05, 9.1, 9.82], [7.21, 0.03, 4.27], [2.27, 3.52, 9.27], [9.5, 3.86, 5.82], [5.93, 5.83, 5.46], [10.25, 1.29, 9.9], [3.6, 8.2, 5.25], [10.28, 7.21, 4.27], [0.84, 7.39, 8.32], [9.96, 1.69, 7.38], [2.95, 5.7, 7.92], [5.04, 9.24, 7.15], [4.57, 6.76, 3.53], [5.38, 4.53, 3.3], [5.35, 0.64, 2.39], [9.74, 5.89, 2.05], [8.23, 8.49, 4.92], [3.03, 0.13, 4.03], [6.69, 7.41, 7.16], [10.1, 8.27, 6.36], [5.54, 5.31, 7.99], [5.66, 7.42, 1.51], [4.58, 4.35, 10.13], [4.92, 9.43, 0.81], [1.58, 1.02, 6.05], [3.93, 5.71, 1.47], [7.38, 4.18, 4.76], [0.67, 0.81, 3.57], [6.22, 2.35, 3.87], [8.36, 6.3, 5.86], [2.34, 6.19, 10.21], [6.0, 8.36, 5.06], [7.54, 4.44, 7.22], [8.07, 0.77, 8.76], [2.12, 7.08, 3.71], [2.07, 2.57, 4.27], [7.42, 9.75, 6.79], [3.87, 2.34, 2.67], [1.48, 5.77, 1.82], [3.16, 7.88, 1.67], [1.2, 9.19, 4.95], [7.04, 4.29, 9.99], [2.95, 8.2, 7.84], [10.28, 6.65, 10.31], [3.05, 0.02, 1.65], [8.07, 2.31, 0.11], [7.04, 9.35, 2.13], [6.34, 0.65, 0.02], [2.89, 4.58, 3.25], [5.44, 3.3, 6.31], [0.13, 3.48, 3.1], [8.91, 7.54, 8.18], [1.67, 6.96, 6.05], [0.58, 10.48, 1.17]], "Nb": [[9.48, 9.55, 3.1], [3.68, 1.35, 7.74], [4.1, 1.82, 0.12], [7.36, 6.72, 3.27], [2.08, 8.83, 10.18], [7.58, 1.94, 6.28], [10.49, 3.91, 0.35], [8.08, 3.91, 2.23], [5.03, 0.59, 5.33], [4.74, 7.19, 9.62], [1.71, 3.73, 6.6], [7.08, 8.82, 9.65]], "P": [[0.84, 5.11, 8.7], [4.09, 3.22, 4.71], [4.12, 3.73, 8.07], [10.47, 2.1, 5.22], [4.51, 6.96, 6.9], [8.77, 8.16, 1.1], [6.03, 5.18, 1.24], [9.29, 5.19, 4.1], [2.67, 3.93, 0.92], [6.01, 0.38, 8.21], [1.3, 1.8, 8.31], [9.4, 9.9, 7.85], [2.91, 9.89, 6.38], [7.27, 6.3, 8.98], [1.66, 9.28, 2.81], [7.52, 1.19, 2.2], [8.64, 2.96, 8.61]]}}, "density": {"method": "The volume that VASP's r²SCAN gave after the learned potential's quench.", "known_error": "Against 31 measured amorphous metals it was 3% high on average, and its root-mean-square error in a change was 9%.", "g_per_cm3": 8.29}}